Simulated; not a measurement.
{"formula": "RbK3Br4", "space_group": "Cmmm", "property": "relaxed structure and formation energy", "method": {"name": "r²SCAN+rVV10", "program": "dft"}, "notes": ["A learned potential took the relaxation's first steps, and DFT finished it. No distortion of lower symmetry was looked for, except any that an order of spins or orbitals brings, so the crystal may be unstable against one.", "The hull is built from a list of measured and predicted phases of these elements, in the same method. Most of those were relaxed by a learned potential and then loosely by DFT, which in a few left the potential's cell as it was.", "A label such as K1 counts that element's sites, in the structure's order.", "The formation energy is relative to bcc Rb, bcc K and solid Br₂.", "Our list of phases has no other structure of this formula, so none was compared.", "The gap of a halide in r²SCAN+rVV10 is typically 25 to 35% too narrow, by our tests."], "values": {"formation_energy_eV_per_atom": -1.977, "energy_above_hull_meV_per_atom": 4, "cohesive_energy_eV_per_atom": 3.17, "band_gap_eV": 4.98, "gap_is_direct": true, "least_direct_gap_eV": 4.98, "density_g_per_cm3": 2.99, "volume_Å3_per_atom": 36.27, "magnetic_order": "none", "dimensions_of_bonding": 3, "is_polar": false, "nearest_neighbours_Å": {"K–Br": 3.25, "Rb–Br": 3.37}, "neighbours": {"Rb": "6 Br at 3.37 Å [RbBr₆ octahedron]", "K1": "6 Br at 3.25 Å [KBr₆ octahedron]", "K2": "6 Br at 3.31 Å [KBr₆ octahedron]", "Br1": "4 K (2 at 3.25 and 2 at 3.31 Å) and 2 Rb at 3.37 Å", "Br2": "5 K (1 at 3.25 and 4 at 3.31 Å) and 1 Rb at 3.37 Å"}, "lowest_mixture_of_other_formulas": [{"formula": "KBr", "space_group": "Fm-3m", "share_of_atoms": 0.75, "formation_energy_eV_per_atom": -1.979, "structure_is_from": "the Materials Project"}, {"formula": "RbBr", "space_group": "Pm-3m", "share_of_atoms": 0.25, "formation_energy_eV_per_atom": -1.985, "structure_is_from": "the Materials Project"}], "energy_above_that_mixture_meV_per_atom": 4}, "structure": {"cell": {"a": 9.369, "b": 13.241, "c": 4.678}, "sites": [["Rb", "2a", 0, 0, 0], ["K", "2b", 0.5, 0, 0], ["K", "4f", 0.25, 0.25, 0.5], ["Br", "4h", 0.2587, 0, 0.5], ["Br", "4i", 0, 0.2543, 0]], "relaxed_in": "r²SCAN+rVV10", "before_relaxation": {"source": "a calculated one from the Alexandria database", "space_group": "Cmmm", "cell": {"a": 9.576, "b": 13.536, "c": 4.783}, "sites": [["Rb", "2a", 0, 0, 0], ["K", "2b", 0.5, 0, 0], ["K", "4f", 0.25, 0.25, 0.5], ["Br", "4h", 0.2582, 0, 0.5], ["Br", "4i", 0, 0.2539, 0]]}}, "notes_on_the_results": {"notes": ["The RbBr in the mixture lies 3 meV per atom below its usual form, which is in space group Fm-3m (COD 9009737).", "The relaxed crystal is itself among the listed phases, one from Alexandria.", "No moments survive from a start with parallel spins.", "The band gap is direct, at Γ."], "on_the_method": {"known_error": "On compounds with a large volume per atom in our tests, it missed measured formation enthalpies by 0.06 eV per atom and volumes by 1.7% on average. Its competing phases and elements may have used any of our builds. Put on one zero, their energies agreed within 0.13 meV per atom in nine of ten, but about one magnetic run in fifty ended in another state."}}, "run_times": {"relaxation_and_ground_state": ["The learned potential PET-MAD, first guess at the structure, which DFT may not use (8 atoms): 12 s on 4 vCPUs (AMD EPYC).", "r²SCAN+rVV10 single point (8 atoms, 32 k-points, spin-polarised): 12 s on 4 vCPUs (Intel Xeon).", "r²SCAN+rVV10 relaxation (8 atoms, 32 k-points, 5 steps): 19 s on 4 vCPUs (Intel Xeon).", "r²SCAN+rVV10 relaxation (8 atoms, 128 k-points, 2 steps): 8 s on 16 vCPUs (Intel Xeon).", "r²SCAN+rVV10 single point with band energies (8 atoms, 32 k-points, bands at 79 k-points): 6 s on 16 vCPUs (Intel Xeon).", "r²SCAN+rVV10 single point with band energies (8 atoms, 32 k-points, bands at 5 k-points): 11 s on 4 vCPUs (Intel Xeon).", "Together these used 7.3 vCPU-minutes."]}}